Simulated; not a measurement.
{"formula": "KHfPS5", "space_group": "C2/m", "property": "refractive index and optical absorption", "method": {"name": "r²SCAN+rVV10 by independent particles, moved to HSE06's gap, without excitons, local fields, phonons or spin–orbit coupling", "program": "dft", "known_error": "In our tests on 54 crystals with direct gaps over 1.2 eV, it missed the refractive index measured below the gap by 3% on average, while Abbe numbers were about a quarter too high, and absorption near the edge was often only half the measured."}, "notes": ["The onsets share the error of HSE06's gap. In our tests on 150 semiconductors to which it gave 1 to 4 eV, HSE06 missed the measured gap by 0.3 eV on average, and was up to about 1 eV too narrow in ionic ones.", "Coordinates of k are in the reciprocal axes of the conventional cell.", "The remaining notes are on the crystal's structure and ground state.", "The gap in r²SCAN+rVV10 is typically 20 to 30% too narrow, by our tests."], "values": {"refractive_index_at_long_wavelengths": 2.21, "electronic_permittivity": 4.9, "refractive_index_at_589_nm": 2.33, "refractive_index_at_589_nm_by_polarisation": {"at 8° from c": 2.23, "nearly perpendicular to the bc plane": 2.35, "along b": 2.42}, "birefringence_at_long_wavelengths": 0.141, "birefringence_at_589_nm": 0.19, "abbe_number": 13, "onset_of_direct_absorption_at_1_per_μm_eV": 3.23, "onset_above_band_gap_eV": 0.28, "onset_of_direct_absorption_at_10_per_μm_eV": 3.42, "direct_absorption_at_589_nm_per_μm": 0, "efficiency_of_an_ideal_solar_cell_0.5_μm_thick_by_direct_absorption_percent": 2.4}, "structure": {"cell": {"a": 17.888, "b": 7.366, "c": 6.3, "beta": 98.43}, "sites": [["K", "4i", 0.2252, 0, 0.2259], ["Hf", "4g", 0, 0.2274, 0], ["P", "4i", 0.3642, 0, 0.7777], ["S", "4i", 0.0653, 0, 0.8207], ["S", "4i", 0.2522, 0, 0.7389], ["S", "4i", 0.4111, 0, 0.1039], ["S", "8j", 0.0904, 0.275, 0.3477]], "relaxed_in": "r²SCAN+rVV10", "starting_structure": "a guess, made by putting other elements into another crystal's structure, and relaxing or resizing it with learned potentials"}, "ground_state": {"method": "r²SCAN+rVV10", "program": "dft", "energy_above_hull_meV_per_atom": 0, "magnetic_order": "none"}, "notes_on_the_results": {"notes": ["Every transition is moved up by 0.67 eV, which makes the least direct gap 3.11 eV, as in HSE06. The band gap in HSE06 is 2.95 eV, and without phonons nothing is absorbed between the two.", "The transition across r²SCAN+rVV10's least direct gap, at the zone-boundary point k = (1, 0, 0), is forbidden or nearly so: its Kane energy 2|p|²/m is under 0.01 eV. The first transition at that point whose mean Kane energy is 1 eV or more lies 0.48 eV higher.", "Some polarisation reaches 1 per μm at 3.18 eV, and at 3.32 eV all of them do, a spread of 0.14 eV. The first polarisation lies at 34° from c and the last along b, 90° apart.", "Up to 10 eV, the mean ε₂, smoothed by 0.1 eV, has peaks of 3.5 at 3.9 eV, 5.4 at 5.6 eV, 6.2 at 7.3 eV and 6.2 at 8.3 eV.", "Sunlight (AM1.5G) offers 2.1 mA/cm² above the band gap of 2.95 eV, of which a film 500 nm thick on a mirror, with no reflection at its front, absorbs 1.0 by direct transitions. With only the radiative loss of a perfect absorber with that gap, a film's efficiency would be 2.4%."]}, "run_times": {"this_property": ["HSE06 single point with band energies (16 atoms, 30 k-points, bands at 6 k-points): 19 s on 16 vCPUs (AMD EPYC).", "r²SCAN+rVV10 single point with independent-particle optics (16 atoms, 48 k-points, 155 bands, k·p interpolation between the k-points): 2.0 min on 4 vCPUs (Intel Xeon).", "r²SCAN+rVV10 single point with independent-particle optics (16 atoms, 48 k-points, 1 k-point for the optics, 39 empty bands): 60 s on 4 vCPUs (Intel Xeon).", "Together these used 17 vCPU-minutes."]}}